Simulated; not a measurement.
{"material": "Cu(001) on MoB(110) (α-MoB structure)", "family": "metal films on borides", "design": {"metal": "Cu(001)", "substrate": "MoB(110)"}, "interface": "Cu(001) on MoB(110) (α-MoB structure)", "metal_structure": "fcc", "model": "A clean film on a clean face, at 0 K. It is strained to a common cell with at least six of its atoms to a layer, and never to a smaller one or a multiple of that, even where the two lattices match, so it usually meets the face at many different sites. The work of adhesion is the work to part them, or twice the metal's surface energy if that is less. The contact angle follows from it by the Young–Dupré equation.", "method": "r²SCAN+rVV10 with PAW at 450 eV, in the DFT code. The learned potential PET-MAD searched for the face's reconstruction and the film's placing, and DFT relaxed the lowest that it found, with the ceramic's lower half held and the film's outer layers rigid. There is no dipole correction. Each material's crystal and surface energy, and an insulator's band edges, were calculated once beforehand, and aren't among this design's timed runs.", "check_against_measurements": {"summary": "The work of adhesion was compared with published wetting, mostly read at second hand (Samsonov 1973, Passerone 2006 and 2007, and others). Nearly all is of liquid drops, whose works were divided by 0.78, the median ratio of the liquids' measured tensions to the calculated surface energies. On 18 pairs, changes were 1.21 J/m² off, against 1.36 for predicting none. All 18 were calculated to wet fully, though 13 were measured at over 90°, perhaps on oxidised faces. Each value is then twice the metal's surface energy, whatever the substrate. With one disputed pair, Cu on TiB₂, the method is no better than predicting no change. The height is unchecked. Those pairs are all on TiB₂, ZrB₂ and HfB₂, so the other borides are unchecked, as are films of Sb, Bi and compounds.", "properties": {"work of adhesion": {"bar": "missed, with an error in a change of 1.21 J/m² where at most 0.45 was allowed, and 55% of signs right where 80% were needed", "least_change_taken_as_resolved": "1.3 J/m²"}}}, "known_limit": "The work to part is the strained film's, while the metal's surface energy is the unstrained one. The contact angle, the cap on the work of adhesion and any interface energy therefore mix the two, and may be biased where the strain changes the film's area by over 5%, as it does in this cell. The size of that bias wasn't calculated.", "caution": "Some of these results are doubtful; see the notes after them.", "work_of_adhesion_J_per_m2": 3.35, "work_to_part_J_per_m2": 3.35, "work_to_part_before_sides_relax_J_per_m2": 4.25, "work_to_part_by_PET_MAD_J_per_m2": 2.78, "given_back_as_sides_relax_J_per_m2": {"film": 0.67, "ceramic": 0.24}, "contact_angle_degrees": 49, "metal_surface_energy_J_per_m2": 2.02, "ceramic_surface_energy_mean_of_both_faces_J_per_m2": 3.14, "first_layer_above_highest_ceramic_atom_angstrom": 1.43, "first_layer_to_nearest_ceramic_atom": {"Cu–Mo": {"least_angstrom": 2.51, "mean_angstrom": 2.67, "film_atoms": 16, "film_atoms_near_the_least": 15, "near_means_within_angstrom": 0.35}, "Cu–B": {"least_angstrom": 1.99, "mean_angstrom": 2.2, "film_atoms": 16, "film_atoms_near_the_least": 13, "near_means_within_angstrom": 0.35}}, "in_the_top_angstrom_of_a_cell_of_the_bare_face": "4 B and 2 Mo", "area_angstrom2": 111.7, "film_principal_strains": [0.0661, 0.0333], "angle_as_laid_between_film_shortest_in_plane_bond_and_face_shortest_repeat_degrees": 37.6, "k_mesh": [3, 3, 1], "crystals": ["MoB is indexed in I41/amd, with a = 3.111 Å, c = 16.931 Å, as DFT relaxed it. It started from the Crystallography Open Database's entry 9008953, which PET-MAD relaxed first."], "structure_relaxed_by_PET_MAD": {"cell_angstrom": [[-9.854, 4.259, 0.0], [-6.533, -8.517, 0.0], [0.0, 0.0, 25.588]], "elements": ["Mo", "Mo", "Mo", "Mo", "Mo", "Mo", "B", "B", "B", "B", "B", "B", "Mo", "Mo", "Mo", "Mo", "Mo", "Mo", "B", "B", "B", "B", "B", "B", "Mo", "Mo", "Mo", "Mo", "Mo", "Mo", "B", "B", "B", "B", "B", "B", "Mo", "Mo", "Mo", "Mo", "Mo", "Mo", "B", "B", "B", "B", "B", "B", "Mo", "Mo", "Mo", "Mo", "Mo", "Mo", "B", "B", "B", "B", "B", "B", "Mo", "Mo", "Mo", "Mo", "Mo", "Mo", "B", "B", "B", "B", "B", "B", "Mo", "Mo", "Mo", "Mo", "Mo", "Mo", "B", "B", "B", "B", "B", "B", "Mo", "Mo", "Mo", "Mo", "Mo", "Mo", "B", "B", "B", "B", "B", "B", "Cu", "Cu", "Cu", "Cu", "Cu", "Cu", "Cu", "Cu", "Cu", "Cu", "Cu", "Cu", "Cu", "Cu", "Cu", "Cu", "Cu", "Cu", "Cu", "Cu", "Cu", "Cu", "Cu", "Cu", "Cu", "Cu", "Cu", "Cu", "Cu", "Cu", "Cu", "Cu", "Cu", "Cu", "Cu", "Cu", "Cu", "Cu", "Cu", "Cu", "Cu", "Cu", "Cu", "Cu", "Cu", "Cu", "Cu", "Cu", "Cu", "Cu", "Cu", "Cu", "Cu", "Cu", "Cu", "Cu", "Cu", "Cu", "Cu", "Cu", "Cu", "Cu", "Cu", "Cu"], "positions_angstrom": [[-13.674, -1.283, 5.65], [-12.567, -5.542, 5.65], [-4.927, -1.283, 5.65], [-11.459, -2.976, 5.649], [-3.82, 1.282, 5.649], [-2.713, -2.976, 5.649], [-11.356, -0.66, 5.5], [-10.249, -4.918, 5.5], [-2.609, -0.66, 5.5], [-13.776, -3.6, 5.5], [-6.136, 0.658, 5.5], [-5.03, -3.6, 5.5], [-5.914, -7.217, 6.621], [-8.128, 1.3, 6.621], [-7.021, -2.958, 6.621], [-9.366, -1.301, 6.621], [-8.26, -5.56, 6.621], [-10.473, 2.958, 6.621], [-9.33, -3.583, 6.202], [-1.691, 0.676, 6.202], [-10.437, 0.676, 6.202], [-5.947, -4.935, 6.207], [-14.693, -4.935, 6.207], [-7.054, -0.676, 6.207], [-13.116, -3.427, 7.715], [-5.476, 0.832, 7.715], [-4.369, -3.427, 7.715], [-12.018, -0.833, 7.715], [-10.911, -5.091, 7.715], [-3.271, -0.833, 7.715], [-10.742, -2.796, 7.713], [-9.635, -7.054, 7.713], [-11.849, 1.463, 7.713], [-4.539, -5.722, 7.712], [-6.753, 2.795, 7.712], [-5.646, -1.463, 7.712], [-6.494, -5.098, 8.771], [-8.708, 3.42, 8.771], [-7.601, -0.839, 8.771], [-8.786, -3.42, 8.771], [-7.679, -7.679, 8.771], [-9.893, 0.839, 8.771], [-10.02, -1.468, 8.771], [-8.913, -5.726, 8.771], [-1.274, -1.468, 8.771], [-15.113, -2.791, 8.771], [-7.473, 1.468, 8.771], [-6.366, -2.791, 8.771], [-13.702, -1.293, 9.895], [-12.599, -5.552, 9.918], [-4.956, -1.285, 9.908], [-11.428, -2.97, 9.908], [-3.784, 1.29, 9.928], [-2.679, -2.961, 9.908], [-11.295, -0.667, 9.91], [-10.194, -4.927, 9.928], [-2.54, -0.66, 9.936], [-13.836, -3.601, 9.932], [-6.194, 0.664, 9.93], [-5.096, -3.591, 9.896], [-5.972, -7.228, 10.974], [-8.181, 1.296, 10.977], [-7.083, -2.959, 10.946], [-9.31, -1.298, 10.962], [-8.206, -5.557, 10.974], [-10.412, 2.964, 11.027], [-9.485, -3.604, 10.987], [-1.818, 0.657, 11.014], [-10.575, 0.656, 10.96], [-5.819, -4.92, 10.947], [-14.564, -4.924, 11.001], [-6.92, -0.66, 10.984], [-13.136, -3.438, 12.091], [-5.514, 0.831, 12.098], [-4.424, -3.413, 12.027], [-11.978, -0.845, 12.069], [-10.887, -5.118, 12.106], [-3.228, -0.836, 12.115], [-10.782, -2.828, 12.219], [-9.655, -7.063, 12.227], [-11.857, 1.471, 12.148], [-4.506, -5.716, 12.121], [-6.716, 2.777, 12.22], [-5.6, -1.447, 12.196], [-6.505, -5.058, 13.054], [-8.692, 3.43, 13.152], [-7.636, -0.874, 13.105], [-8.731, -3.434, 13.084], [-7.616, -7.627, 13.153], [-9.886, 0.757, 13.069], [-10.033, -1.538, 13.176], [-8.914, -5.724, 13.208], [-1.202, -1.493, 13.303], [-15.083, -2.753, 13.152], [-7.518, 1.443, 13.19], [-6.355, -2.771, 13.132], [-10.708, 1.654, 15.28], [-12.702, 1.216, 14.03], [-13.826, -1.036, 14.073], [-15.535, -2.404, 15.086], [-16.513, -4.603, 15.3], [-14.89, 2.954, 14.231], [-16.796, 1.294, 15.041], [-17.927, -1.18, 15.062], [-19.036, -4.926, 14.707], [-18.065, 5.121, 15.044], [-19.12, 2.481, 15.075], [-20.371, -0.167, 14.816], [-20.218, -2.791, 14.256], [-11.524, -0.861, 14.819], [-22.769, 0.96, 14.832], [-22.514, -1.53, 14.257], [-8.967, 2.258, 16.773], [-11.636, 3.27, 16.852], [-12.649, 0.83, 16.54], [-13.548, -1.528, 16.533], [-14.513, -3.964, 16.629], [-14.051, 4.315, 16.47], [-14.956, 1.951, 16.567], [-15.975, -0.458, 16.55], [-17.213, -2.815, 16.711], [-16.274, 5.485, 16.552], [-17.306, 3.158, 16.53], [-18.575, 0.614, 16.606], [-19.666, -1.838, 16.61], [-19.897, 4.088, 16.691], [-20.982, 1.656, 16.573], [-21.998, -0.697, 16.586], [-10.819, 1.554, 18.308], [-13.282, 2.618, 18.308], [-14.3, 0.223, 18.308], [-15.317, -2.173, 18.308], [-16.335, -4.568, 18.308], [-15.746, 3.683, 18.308], [-16.763, 1.288, 18.308], [-17.781, -1.108, 18.308], [-18.798, -3.503, 18.308], [-18.209, 4.748, 18.308], [-19.227, 2.352, 18.308], [-20.244, -0.043, 18.308], [-21.262, -2.439, 18.308], [-11.837, -0.842, 18.308], [-22.708, 1.022, 18.308], [-23.725, -1.374, 18.308], [-9.079, 2.219, 20.088], [-11.542, 3.284, 20.088], [-12.56, 0.888, 20.088], [-13.577, -1.507, 20.088], [-14.594, -3.903, 20.088], [-14.005, 4.349, 20.088], [-15.023, 1.953, 20.088], [-16.04, -0.442, 20.088], [-17.058, -2.838, 20.088], [-16.469, 5.413, 20.088], [-17.486, 3.018, 20.088], [-18.504, 0.622, 20.088], [-19.521, -1.773, 20.088], [-19.95, 4.082, 20.088], [-20.967, 1.687, 20.088], [-21.984, -0.709, 20.088]]}, "structure_relaxed_by_DFT": {"cell_angstrom": [[-9.854, 4.259, 0.0], [-6.533, -8.517, 0.0], [0.0, 0.0, 25.588]], "elements": ["Mo", "Mo", "Mo", "Mo", "Mo", "Mo", "B", "B", "B", "B", "B", "B", "Mo", "Mo", "Mo", "Mo", "Mo", "Mo", "B", "B", "B", "B", "B", "B", "Mo", "Mo", "Mo", "Mo", "Mo", "Mo", "B", "B", "B", "B", "B", "B", "Mo", "Mo", "Mo", "Mo", "Mo", "Mo", "B", "B", "B", "B", "B", "B", "Mo", "Mo", "Mo", "Mo", "Mo", "Mo", "B", "B", "B", "B", "B", "B", "Mo", "Mo", "Mo", "Mo", "Mo", "Mo", "B", "B", "B", "B", "B", "B", "Mo", "Mo", "Mo", "Mo", "Mo", "Mo", "B", "B", "B", "B", "B", "B", "Mo", "Mo", "Mo", "Mo", "Mo", "Mo", "B", "B", "B", "B", "B", "B", "Cu", "Cu", "Cu", "Cu", "Cu", "Cu", "Cu", "Cu", "Cu", "Cu", "Cu", "Cu", "Cu", "Cu", "Cu", "Cu", "Cu", "Cu", "Cu", "Cu", "Cu", "Cu", "Cu", "Cu", "Cu", "Cu", "Cu", "Cu", "Cu", "Cu", "Cu", "Cu", "Cu", "Cu", "Cu", "Cu", "Cu", "Cu", "Cu", "Cu", "Cu", "Cu", "Cu", "Cu", "Cu", "Cu", "Cu", "Cu", "Cu", "Cu", "Cu", "Cu", "Cu", "Cu", "Cu", "Cu", "Cu", "Cu", "Cu", "Cu", "Cu", "Cu", "Cu", "Cu"], "positions_angstrom": [[-13.674, -1.283, 5.65], [-12.567, -5.542, 5.65], [-4.927, -1.283, 5.65], [-11.459, -2.976, 5.649], [-3.82, 1.282, 5.649], [-2.713, -2.976, 5.649], [-11.356, -0.66, 5.5], [-10.249, -4.918, 5.5], [-2.609, -0.66, 5.5], [-13.776, -3.6, 5.5], [-6.136, 0.658, 5.5], [-5.03, -3.6, 5.5], [-5.914, -7.217, 6.621], [-8.128, 1.3, 6.621], [-7.021, -2.958, 6.621], [-9.366, -1.301, 6.621], [-8.26, -5.56, 6.621], [-10.473, 2.958, 6.621], [-9.33, -3.583, 6.202], [-1.691, 0.676, 6.202], [-10.437, 0.676, 6.202], [-5.947, -4.935, 6.207], [-14.693, -4.935, 6.207], [-7.054, -0.676, 6.207], [-13.116, -3.427, 7.715], [-5.476, 0.832, 7.715], [-4.369, -3.427, 7.715], [-12.018, -0.833, 7.715], [-10.911, -5.091, 7.715], [-3.271, -0.833, 7.715], [-10.742, -2.796, 7.713], [-9.635, -7.054, 7.713], [-11.849, 1.463, 7.713], [-4.539, -5.722, 7.712], [-6.753, 2.795, 7.712], [-5.646, -1.463, 7.712], [-6.494, -5.098, 8.771], [-8.708, 3.42, 8.771], [-7.601, -0.839, 8.771], [-8.786, -3.42, 8.771], [-7.679, -7.679, 8.771], [-9.893, 0.839, 8.771], [-10.02, -1.468, 8.771], [-8.913, -5.726, 8.771], [-1.274, -1.468, 8.771], [-15.113, -2.791, 8.771], [-7.473, 1.468, 8.771], [-6.366, -2.791, 8.771], [-13.694, -1.297, 9.885], [-12.591, -5.558, 9.905], [-4.948, -1.283, 9.891], [-11.434, -2.976, 9.896], [-3.791, 1.294, 9.913], [-2.686, -2.959, 9.893], [-11.299, -0.666, 9.897], [-10.195, -4.92, 9.909], [-2.545, -0.652, 9.915], [-13.835, -3.609, 9.908], [-6.189, 0.657, 9.909], [-5.089, -3.598, 9.877], [-5.96, -7.231, 10.97], [-8.172, 1.289, 10.971], [-7.069, -2.962, 10.928], [-9.319, -1.318, 10.954], [-8.209, -5.558, 10.965], [-10.429, 2.963, 11.006], [-9.48, -3.598, 10.967], [-1.822, 0.67, 10.998], [-10.58, 0.656, 10.95], [-5.815, -4.933, 10.934], [-14.567, -4.942, 10.982], [-6.92, -0.673, 10.966], [-13.158, -3.43, 12.04], [-5.538, 0.838, 12.055], [-4.443, -3.403, 11.991], [-11.967, -0.868, 12.037], [-10.861, -5.124, 12.056], [-3.218, -0.85, 12.067], [-10.8, -2.844, 12.25], [-9.637, -7.068, 12.205], [-11.84, 1.453, 12.131], [-4.514, -5.708, 12.108], [-6.727, 2.784, 12.196], [-5.619, -1.442, 12.17], [-6.523, -5.056, 13.043], [-8.702, 3.42, 13.128], [-7.658, -0.878, 13.085], [-8.717, -3.428, 13.062], [-7.597, -7.626, 13.128], [-9.857, 0.758, 13.048], [-10.07, -1.532, 13.165], [-8.931, -5.728, 13.18], [-1.228, -1.508, 13.268], [-15.057, -2.748, 13.144], [-7.488, 1.45, 13.188], [-6.337, -2.759, 13.113], [-10.722, 1.693, 15.206], [-12.735, 1.247, 14.002], [-13.864, -0.943, 14.061], [-15.537, -2.366, 15.055], [-16.502, -4.583, 15.241], [-14.902, 3.055, 14.2], [-16.804, 1.322, 15.002], [-17.941, -1.162, 15.017], [-19.053, -4.915, 14.645], [-18.09, 5.096, 15.025], [-19.142, 2.495, 15.033], [-20.394, -0.144, 14.736], [-20.241, -2.798, 14.218], [-11.56, -0.839, 14.765], [-22.845, 0.989, 14.759], [-22.487, -1.51, 14.211], [-8.978, 2.278, 16.689], [-11.637, 3.29, 16.766], [-12.627, 0.849, 16.482], [-13.553, -1.495, 16.468], [-14.526, -3.948, 16.567], [-14.052, 4.326, 16.405], [-14.943, 1.966, 16.48], [-15.99, -0.434, 16.484], [-17.235, -2.813, 16.626], [-16.265, 5.504, 16.463], [-17.32, 3.169, 16.466], [-18.596, 0.622, 16.521], [-19.686, -1.823, 16.524], [-19.913, 4.113, 16.606], [-21.006, 1.663, 16.492], [-22.013, -0.672, 16.501], [-10.823, 1.566, 18.2], [-13.287, 2.631, 18.2], [-14.304, 0.235, 18.2], [-15.322, -2.16, 18.2], [-16.339, -4.556, 18.2], [-15.75, 3.695, 18.2], [-16.767, 1.3, 18.2], [-17.785, -1.096, 18.2], [-18.802, -3.491, 18.2], [-18.213, 4.76, 18.2], [-19.231, 2.364, 18.2], [-20.248, -0.031, 18.2], [-21.266, -2.427, 18.2], [-11.841, -0.83, 18.2], [-22.712, 1.034, 18.2], [-23.729, -1.362, 18.2], [-9.083, 2.231, 19.981], [-11.546, 3.296, 19.981], [-12.564, 0.9, 19.981], [-13.581, -1.495, 19.981], [-14.598, -3.89, 19.981], [-14.01, 4.361, 19.981], [-15.027, 1.965, 19.981], [-16.044, -0.43, 19.981], [-17.062, -2.826, 19.981], [-16.473, 5.425, 19.981], [-17.49, 3.03, 19.981], [-18.508, 0.634, 19.981], [-19.525, -1.761, 19.981], [-19.954, 4.094, 19.981], [-20.971, 1.699, 19.981], [-21.989, -0.696, 19.981]]}, "notes_on_the_results": {"warnings": ["The first layer's atoms have moved sideways against one another by 0.7 Å in rms, so that layer has turned or rearranged under the rest of the film, and the results are for that structure. In PET-MAD this placing takes 2.78 J/m² to part, against a median of 2.78 for all 16."]}, "run_times": ["search of a film's placings with PET-MAD (160 atoms): 260 s on 16 vCPUs (AMD EPYC).", "r²SCAN+rVV10 relaxation of a slab, 6 runs (64 to 160 atoms): 108 to 1,570 s each on 16 vCPUs (AMD EPYC, Intel Xeon)."]}